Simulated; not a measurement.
{"material": "amorphous Si₇₀Mg₃₀ oxynitride with 31% N", "nominal_atomic_percent": {"Mg": 12.14, "N": 18.46, "O": 41.09, "Si": 28.32}, "how_its_cells_were_made": "The learned potential PET-MAD-S 1.6 cooled 6 melts of about 98 atoms (starting temperature 3400 to 4000 K) at 75 to 88 K/ps, with its pressure corrected to DFT's, to 45% of their starting temperature, and then to 300 K in a few ps. VASP, in r²SCAN+rVV10 without spin, then relaxed each glass's atoms and volume at 0 K. Springs kept the hot anions from pairing. So fast a quench leaves more disorder than a real glass has, and the composition may really crystallise or unmix.", "cell": "Number 6 of 6. One cell's values scatter about the glass's.", "atoms_in_the_cell": {"Mg": 11, "N": 18, "O": 40, "Si": 28}, "structure": {"method": "A learned potential's quench, last relaxed in r²SCAN+rVV10 by our DFT code.", "cubic_cell_side_angstrom": 10.467, "positions_angstrom": {"Mg": [[9.52, 7.74, 2.04], [9.8, 6.4, 7.58], [9.14, 1.22, 0.48], [7.53, 2.29, 3.53], [1.11, 1.82, 7.79], [2.57, 5.3, 8.48], [7.08, 5.13, 1.52], [7.82, 6.95, 9.57], [4.69, 7.89, 9.1], [10.33, 2.12, 4.99], [8.09, 6.82, 4.61]], "N": [[6.54, 5.6, 5.32], [2.68, 3.28, 8.01], [1.96, 5.09, 5.97], [10.06, 4.05, 4.47], [3.37, 8.95, 8.0], [4.95, 4.57, 1.59], [7.7, 8.61, 3.47], [7.72, 0.75, 2.08], [7.17, 0.24, 7.35], [2.67, 2.84, 1.11], [4.78, 3.21, 9.76], [4.05, 5.69, 3.93], [4.24, 3.6, 5.62], [2.85, 0.94, 9.57], [8.66, 0.69, 4.69], [9.48, 5.53, 10.22], [9.62, 1.63, 7.03], [1.77, 2.17, 5.82]], "O": [[1.07, 0.79, 3.78], [4.64, 1.3, 7.6], [0.63, 0.77, 1.0], [3.71, 1.38, 4.08], [9.83, 6.45, 5.68], [9.47, 9.48, 6.88], [4.22, 6.02, 9.27], [6.66, 5.4, 10.1], [0.48, 4.34, 2.06], [7.88, 6.12, 7.67], [5.74, 9.45, 1.6], [5.68, 4.67, 7.75], [2.45, 10.01, 5.6], [1.08, 6.53, 8.55], [9.53, 7.88, 8.94], [8.95, 6.03, 2.88], [0.7, 7.36, 0.78], [8.33, 3.63, 2.28], [6.54, 8.59, 9.04], [7.85, 7.83, 0.93], [5.82, 3.36, 3.83], [2.7, 0.24, 1.9], [0.24, 3.02, 10.33], [4.99, 9.57, 6.04], [8.42, 2.88, 9.29], [1.62, 8.73, 2.58], [3.25, 7.55, 5.66], [1.34, 6.36, 4.0], [3.31, 6.91, 1.62], [5.97, 1.37, 5.3], [5.89, 6.85, 2.29], [10.01, 4.09, 7.97], [9.91, 9.73, 2.57], [6.48, 0.57, 10.08], [8.8, 10.28, 9.39], [2.68, 8.8, 10.45], [0.87, 10.0, 8.7], [5.17, 1.73, 1.54], [1.75, 5.15, 10.43], [7.7, 3.58, 6.69]], "Si": [[9.85, 9.35, 8.46], [8.82, 2.94, 7.62], [3.84, 2.23, 8.71], [4.84, 2.34, 4.69], [5.23, 4.75, 4.74], [2.47, 9.75, 9.11], [2.33, 0.96, 4.83], [7.16, 10.08, 8.97], [6.78, 8.24, 2.08], [1.07, 10.3, 2.42], [2.28, 1.23, 0.72], [1.35, 3.85, 0.83], [0.51, 6.27, 10.03], [4.46, 5.98, 2.3], [6.24, 0.51, 1.25], [2.67, 3.54, 6.31], [4.44, 3.13, 0.98], [5.36, 4.83, 9.34], [5.66, 0.47, 6.62], [9.56, 4.5, 2.92], [2.17, 7.97, 1.29], [6.96, 5.08, 6.86], [9.59, 4.02, 9.6], [2.73, 6.25, 4.86], [8.44, 10.15, 3.3], [0.43, 5.4, 5.06], [3.49, 9.0, 6.34], [8.66, 0.36, 6.38]]}}, "density": {"method": "The volume that VASP's r²SCAN+rVV10 gave after the learned potential's quench.", "known_error": "It was 4% from the measured density (root mean square) in 45 oxide glasses and dense films.", "g_per_cm3": 2.82}, "thermal_conductivity": {"method": "Calculated by the harmonic theory of Allen and Feldman, in r²SCAN+rVV10 without spin, by our plane-wave PAW DFT code. That relaxed the cell's atoms again at its volume, to 0.003 eV/Å, and found its force constants by perturbation theory, at 500 eV and Γ. They were interpolated to 4×4×4 wavevectors, with the long-ranged forces of the Born charges. A mode's diffusivity sums its couplings to the others by the heat flux, and we gave that sum's delta function a Gaussian's standard deviation of 1.6 meV, which is four spacings of the lower half of the modes. The modes have Bose–Einstein statistics, and the structure is frozen at every temperature. Anharmonicity, the long free paths of sound waves, any electrons' heat and a film's interfaces are left out.", "known_error": "It usually reads low, and it failed its check on films. For about 55 bulk oxide glasses at room temperature, it gave a median 0.8 of the measured value, and 0.65 to 1.1 for eight in ten. About a quarter of those were measured as diffusivities, which we multiplied by our own heat capacities. For 19 oxide and nitride films the median was 0.8 too, but that range was 0.5 to 1.6, and it predicted the changes between one laboratory's films no better than assuming none. In–Zn and In–Ga–Zn oxides read 0.45 to 0.75, and no oxide of Hf or Zr could be checked. Other temperatures are nearly unchecked, and the cold values can be much lower still, as Si₃N₄'s was at 100 K.", "at_300_k_w_per_m_k": 1.13, "along_x_y_and_z_at_300_k_w_per_m_k": [1.16, 1.21, 1.02], "by_temperature_w_per_m_k": {"100 K": 0.484, "150 K": 0.73, "200 K": 0.907, "250 K": 1.03, "300 K": 1.13, "400 K": 1.25, "500 K": 1.33, "600 K": 1.38}}, "dielectric_response": {"method": "Perturbation theory in r²SCAN+rVV10 by our DFT code, on a shifted 2×2×2 mesh, with the ions' part from the harmonic modes at Γ. One soft mode can dominate that part in a cell.", "known_error": "These weren't themselves checked against measurements. In 356 oxide cells both constants were a median 2% above those of a method in VASP, whose static constant erred by about 25% against measured oxides. That one was 1.6 to 1.8 times too high for five of nine films with much La or Zr, and only 0.4 to 0.6 of the four highest measured constants, those of Nb₂O₅, SrTa₂O₆, LaLuO₃ and a bismuth borate.", "electronic_dielectric_constant": 2.93, "static_dielectric_constant": 7.93, "mean_born_charges_e": {"Mg": 2.08, "N": -2.15, "O": -1.81, "Si": 3.15}}, "run_times": ["r²SCAN+rVV10 relaxation, perturbation theory with a field and Allen–Feldman sums in our DFT code (97 atoms): 398 s on 16 vCPUs (AMD EPYC)."]}